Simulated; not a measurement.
{"formula": "Na2Te2O5", "space_group": "C2/c", "property": "band gap", "method": {"name": "HSE06, without phonons or spin–orbit coupling, but for the values that name the coupling", "program": "dft", "known_error": "In our tests on crystals other than halides to which it gave 4 to 6 eV, HSE06 missed 14 measured band gaps by 0.4 eV on average, nearly always too narrow, and 28 edges of absorption by as much, either way."}, "notes": ["HSE06's band edges were sought on its k-mesh, at points where the ground state's bands lie at or near their edges, and where its own levels pointed to a narrower gap. So a place that symmetry doesn't fix is usually taken from those bands, and is only rough.", "The change that spin–orbit coupling makes to the gap is from HSE06 made self-consistent with it.", "Coordinates of k are in the reciprocal axes of the conventional cell."], "structure": {"cell": {"a": 23.513, "b": 4.894, "c": 9.741, "beta": 102.63}, "sites": [["Na", "8f", 0.0511, 0.0174, 0.4111], ["Na", "8f", 0.1709, 0.0068, 0.706], ["Te", "8f", 0.06, 0.4954, 0.1779], ["Te", "8f", 0.1896, 0.4114, 0.4537], ["O", "8f", 0.046, 0.47, 0.861], ["O", "8f", 0.0523, 0.1194, 0.1549], ["O", "8f", 0.1459, 0.4958, 0.248], ["O", "8f", 0.1475, 0.0989, 0.4621], ["O", "8f", 0.2469, 0.252, 0.3654]], "relaxed_in": "r²SCAN", "starting_structure": "a measured one from the Crystallography Open Database"}, "values": {"band_gap_eV": 4.09, "gap_type": "indirect, but nearly direct", "valence_top_at": "zone-boundary point k = (0.5, 0.5, 0)", "conduction_bottom_at": "near k = (1, 0.4, 0)", "least_direct_gap_eV": 4.11, "least_direct_gap_at": "zone-boundary point k = (0.5, 0.5, 0)", "band_gap_with_spin_orbit_eV": 4.05, "least_direct_gap_with_spin_orbit_eV": 4.07}, "ground_state": {"method": "r²SCAN", "program": "dft", "energy_above_hull_meV_per_atom": 0, "band_gap_eV": 3.37, "band_gap_with_spin_orbit_eV": 3.33, "magnetic_order": "none"}, "notes_on_the_results": {"notes": ["At their nearest, the two edges' k-points lie 0.19 Å⁻¹ apart."]}, "run_times": {"this_property": ["HSE06 single point with band energies, 2 runs (36 atoms, 10 k-points): 46 s (bands at 6 k-points) and 67 s (bands at 2 k-points) on 16 vCPUs (Intel Xeon).", "HSE06+SOC single point with band energies (36 atoms, 10 k-points, bands at 2 k-points): 2.4 min on 32 vCPUs (AMD EPYC).", "Together these used 1.8 vCPU-hours."]}}